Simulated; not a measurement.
{"series": "Core levels after adsorption of NF3 on the metals, nitrides and oxides that meet in selective deposition", "what_changes": "the surface", "about": "These values are gathered from the members' own records, and the series may have further members that aren't given here. A pair of members is compared in the methods that have both. The methods disagree on it if two put it in opposite orders, each by more than any stated margin, and it's otherwise too close to tell if one is within that margin. Signs are counted likewise. A percentage is null where the mean size is within the margin. Agreement between methods doesn't show that they're right.", "quantities": [{"quantity": "N 1s binding energy from the Fermi level, in eV", "methods_and_checks": ["Plane-wave PAW DFT in VASP 6.6.1, as the difference of total energies with and without a core hole, corrected on a surface for the hole's periodic images. Each functional takes the same structure, which r²SCAN+rVV10 in our DFT code relaxed, mostly from a learned potential's proposal. Each element's binding energies are tied to one measured line, so the functionals' agreement on their size shows little, and it's their changes between members that test them. The runs have a frozen core, and on our test molecules r²SCAN's 2p shifts of Al, Si, P and S were on average 6 to 7% larger than all-electron PySCF's, by up to 0.6 eV, and some metals' were off by as large a share or more. A small shift whose initial- and final-state parts nearly cancel can be off by a larger one. A member with unlike atoms of an element gives the sort that its note names. Unless the quantity names an element, that atom can be of another element from one member to the next, as the one that binds comes first. Outside metals each face has its own zero, its vacuum level, so a change of binding energy between faces includes that of their potentials, and spectra wouldn't show it as it stands. Members can differ in their site and coverage, and their own records have the known errors."], "members": [{"member": "bare Co(0001)", "note": "1s of N in NF3, bonded to 3 F, and to Co of the surface; its sort is unchecked against measurements", "r²SCAN": 404.68, "RPBE": 404.46, "PBEsol": 404.64}, {"member": "bare Ru(0001)", "note": "1s of N in NF3, bonded to 3 F, and to Ru of the surface; its sort is unchecked against measurements", "r²SCAN": 404.51, "RPBE": 404.2, "PBEsol": 404.38}, {"member": "Ru(0001), with a quarter layer of O in hcp hollows (2×2)", "note": "1s of N in NF3, bonded to 3 F, and to Ru of the surface; its sort is unchecked against measurements", "r²SCAN": 405.2, "RPBE": 404.85, "PBEsol": 405.0}, {"member": "bare Mo(110)", "note": "1s of N in NF3, bonded to 3 F, and to Mo of the surface; its sort is unchecked against measurements", "r²SCAN": 404.8, "RPBE": 404.46, "PBEsol": 404.63}, {"member": "bare W(110)", "note": "1s of N in NF3, bonded to 3 F, and to W of the surface; its sort is unchecked against measurements", "r²SCAN": 404.97, "RPBE": 404.63, "PBEsol": 404.78}, {"member": "bare TiN(100)", "note": "1s of N in NF3, bonded to 3 F, and to Ti of the surface; its sort is unchecked against measurements", "r²SCAN": 405.15, "RPBE": 404.73, "PBEsol": 404.91}], "agreement": {"margin": 0.1, "all methods": {"on_each_member's_sign": {"agree": 6, "disagree": 0}, "on_each_pair's_order": {"agree": 12, "disagree": 0, "too_close_to_tell": 3}}, "RPBE against r²SCAN": {"on_each_member's_sign": {"agree": 6, "disagree": 0}, "on_each_pair's_order": {"agree": 12, "disagree": 0, "too_close_to_tell": 3}, "mean_difference": -0.33, "mean_absolute_difference_as_percent_of_the_mean_size": 0.1, "mean_absolute_difference_in_changes_between_members_as_percent_of_their_mean_size": 22.3}, "PBEsol against r²SCAN": {"on_each_member's_sign": {"agree": 6, "disagree": 0}, "on_each_pair's_order": {"agree": 13, "disagree": 0, "too_close_to_tell": 2}, "mean_difference": -0.162, "mean_absolute_difference_as_percent_of_the_mean_size": 0.0, "mean_absolute_difference_in_changes_between_members_as_percent_of_their_mean_size": 24.5}}}, {"quantity": "shift from free NF3's N bonded to 3 F, in eV", "methods_and_checks": ["Plane-wave PAW DFT in VASP 6.6.1, as the difference of total energies with and without a core hole, corrected on a surface for the hole's periodic images. Each functional takes the same structure, which r²SCAN+rVV10 in our DFT code relaxed, mostly from a learned potential's proposal. Each element's binding energies are tied to one measured line, so the functionals' agreement on their size shows little, and it's their changes between members that test them. The runs have a frozen core, and on our test molecules r²SCAN's 2p shifts of Al, Si, P and S were on average 6 to 7% larger than all-electron PySCF's, by up to 0.6 eV, and some metals' were off by as large a share or more. A small shift whose initial- and final-state parts nearly cancel can be off by a larger one. A member with unlike atoms of an element gives the sort that its note names. Unless the quantity names an element, that atom can be of another element from one member to the next, as the one that binds comes first. Outside metals each face has its own zero, its vacuum level, so a change of binding energy between faces includes that of their potentials, and spectra wouldn't show it as it stands. Members can differ in their site and coverage, and their own records have the known errors."], "members": [{"member": "bare Co(0001)", "note": "1s of N in NF3, bonded to 3 F, and to Co of the surface; counted from free NF3's N bonded to 3 F; its sort is unchecked against measurements", "r²SCAN": -4.52, "RPBE": -4.64, "PBEsol": -4.38}, {"member": "bare Ru(0001)", "note": "1s of N in NF3, bonded to 3 F, and to Ru of the surface; counted from free NF3's N bonded to 3 F; its sort is unchecked against measurements", "r²SCAN": -4.65, "RPBE": -4.81, "PBEsol": -4.57}, {"member": "Ru(0001), with a quarter layer of O in hcp hollows (2×2)", "note": "1s of N in NF3, bonded to 3 F, and to Ru of the surface; counted from free NF3's N bonded to 3 F; its sort is unchecked against measurements", "r²SCAN": -3.8, "RPBE": -4.01, "PBEsol": -3.82}, {"member": "bare Mo(110)", "note": "1s of N in NF3, bonded to 3 F, and to Mo of the surface; counted from free NF3's N bonded to 3 F; its sort is unchecked against measurements", "r²SCAN": -4.77, "RPBE": -4.98, "PBEsol": -4.76}, {"member": "bare W(110)", "note": "1s of N in NF3, bonded to 3 F, and to W of the surface; counted from free NF3's N bonded to 3 F; its sort is unchecked against measurements", "r²SCAN": -4.32, "RPBE": -4.57, "PBEsol": -4.43}, {"member": "bare TiN(100)", "note": "1s of N in NF3, bonded to 3 F, and to Ti of the surface; counted from free NF3's N bonded to 3 F; its sort is unchecked against measurements", "r²SCAN": -6.35, "RPBE": -6.52, "PBEsol": -6.31}, {"member": "hydroxylated monoclinic HfO₂(-111), with 2.3 terminal OH and 2.3 bridging OH per nm²", "note": "1s of N in NF3, bonded to 3 F, and to Hf of the surface; counted from free NF3's N bonded to 3 F; its own record has a doubt; its sort is unchecked against measurements. Its energy was slow to settle, probably as electrons drifted into a level that the hole pulls down, so every functional's value may include some or all of that transfer.", "r²SCAN": -1.71, "HSE06": -1.3, "PBEsol": -1.89}], "agreement": {"margin": 0.1, "all methods": {"on_each_member's_sign": {"agree": 7, "disagree": 0}, "on_each_pair's_order": {"agree": 20, "disagree": 0, "too_close_to_tell": 1}}, "PBEsol against r²SCAN": {"on_each_member's_sign": {"agree": 7, "disagree": 0}, "on_each_pair's_order": {"agree": 20, "disagree": 0, "too_close_to_tell": 1}, "mean_difference": -0.00571, "mean_absolute_difference_as_percent_of_the_mean_size": 1.9, "mean_absolute_difference_in_changes_between_members_as_percent_of_their_mean_size": 8.6}, "RPBE against r²SCAN": {"on_each_member's_sign": {"agree": 6, "disagree": 0}, "on_each_pair's_order": {"agree": 14, "disagree": 0, "too_close_to_tell": 1}, "mean_difference": -0.187, "mean_absolute_difference_as_percent_of_the_mean_size": 3.9, "mean_absolute_difference_in_changes_between_members_as_percent_of_their_mean_size": 5.9}}}, {"quantity": "F 1s binding energy from the Fermi level, in eV", "methods_and_checks": ["Plane-wave PAW DFT in VASP 6.6.1, as the difference of total energies with and without a core hole, corrected on a surface for the hole's periodic images. Each functional takes the same structure, which r²SCAN+rVV10 in our DFT code relaxed, mostly from a learned potential's proposal. Each element's binding energies are tied to one measured line, so the functionals' agreement on their size shows little, and it's their changes between members that test them. The runs have a frozen core, and on our test molecules r²SCAN's 2p shifts of Al, Si, P and S were on average 6 to 7% larger than all-electron PySCF's, by up to 0.6 eV, and some metals' were off by as large a share or more. A small shift whose initial- and final-state parts nearly cancel can be off by a larger one. A member with unlike atoms of an element gives the sort that its note names. Unless the quantity names an element, that atom can be of another element from one member to the next, as the one that binds comes first. Outside metals each face has its own zero, its vacuum level, so a change of binding energy between faces includes that of their potentials, and spectra wouldn't show it as it stands. Members can differ in their site and coverage, and their own records have the known errors."], "members": [{"member": "bare Co(0001)", "note": "1s of F in NF3, bonded to N; its sort is unchecked against measurements", "r²SCAN": 685.7, "RPBE": 685.75, "PBEsol": 685.84}, {"member": "bare Ru(0001)", "note": "1s of F in NF3, bonded to N; its sort is unchecked against measurements", "r²SCAN": 685.5, "RPBE": 685.4, "PBEsol": 685.46}, {"member": "Ru(0001), with a quarter layer of O in hcp hollows (2×2)", "note": "1s of F in NF3, bonded to N; its sort is unchecked against measurements", "r²SCAN": 686.21, "RPBE": 686.08, "PBEsol": 686.14}, {"member": "bare Mo(110)", "note": "1s of F in NF3, bonded to N; its sort is unchecked against measurements", "r²SCAN": 686.03, "RPBE": 685.93, "PBEsol": 685.99}, {"member": "bare W(110)", "note": "1s of F in NF3, bonded to N; its sort is unchecked against measurements", "r²SCAN": 686.0, "RPBE": 685.9, "PBEsol": 685.97}, {"member": "bare TiN(100)", "note": "1s of F in NF3, bonded to N; its sort is unchecked against measurements", "r²SCAN": 686.86, "RPBE": 686.75, "PBEsol": 686.84}], "agreement": {"margin": 0.1, "all methods": {"on_each_member's_sign": {"agree": 6, "disagree": 0}, "on_each_pair's_order": {"agree": 14, "disagree": 0, "too_close_to_tell": 1}}, "RPBE against r²SCAN": {"on_each_member's_sign": {"agree": 6, "disagree": 0}, "on_each_pair's_order": {"agree": 14, "disagree": 0, "too_close_to_tell": 1}, "mean_difference": -0.0817, "mean_absolute_difference_as_percent_of_the_mean_size": 0.0, "mean_absolute_difference_in_changes_between_members_as_percent_of_their_mean_size": 11.1}, "PBEsol against r²SCAN": {"on_each_member's_sign": {"agree": 6, "disagree": 0}, "on_each_pair's_order": {"agree": 14, "disagree": 0, "too_close_to_tell": 1}, "mean_difference": -0.01, "mean_absolute_difference_as_percent_of_the_mean_size": 0.0, "mean_absolute_difference_in_changes_between_members_as_percent_of_their_mean_size": 13.4}}}, {"quantity": "shift from free NF3's F bonded to N, in eV", "methods_and_checks": ["Plane-wave PAW DFT in VASP 6.6.1, as the difference of total energies with and without a core hole, corrected on a surface for the hole's periodic images. Each functional takes the same structure, which r²SCAN+rVV10 in our DFT code relaxed, mostly from a learned potential's proposal. Each element's binding energies are tied to one measured line, so the functionals' agreement on their size shows little, and it's their changes between members that test them. The runs have a frozen core, and on our test molecules r²SCAN's 2p shifts of Al, Si, P and S were on average 6 to 7% larger than all-electron PySCF's, by up to 0.6 eV, and some metals' were off by as large a share or more. A small shift whose initial- and final-state parts nearly cancel can be off by a larger one. A member with unlike atoms of an element gives the sort that its note names. Unless the quantity names an element, that atom can be of another element from one member to the next, as the one that binds comes first. Outside metals each face has its own zero, its vacuum level, so a change of binding energy between faces includes that of their potentials, and spectra wouldn't show it as it stands. Members can differ in their site and coverage, and their own records have the known errors."], "members": [{"member": "bare Co(0001)", "note": "1s of F in NF3, bonded to N; counted from free NF3's F bonded to N; its sort is unchecked against measurements", "r²SCAN": -4.08, "RPBE": -4.06, "PBEsol": -3.83}, {"member": "bare Ru(0001)", "note": "1s of F in NF3, bonded to N; counted from free NF3's F bonded to N; its sort is unchecked against measurements", "r²SCAN": -4.25, "RPBE": -4.33, "PBEsol": -4.14}, {"member": "Ru(0001), with a quarter layer of O in hcp hollows (2×2)", "note": "1s of F in NF3, bonded to N; counted from free NF3's F bonded to N; its sort is unchecked against measurements", "r²SCAN": -3.37, "RPBE": -3.49, "PBEsol": -3.33}, {"member": "bare Mo(110)", "note": "1s of F in NF3, bonded to N; counted from free NF3's F bonded to N; its sort is unchecked against measurements", "r²SCAN": -4.13, "RPBE": -4.22, "PBEsol": -4.04}, {"member": "bare W(110)", "note": "1s of F in NF3, bonded to N; counted from free NF3's F bonded to N; its sort is unchecked against measurements", "r²SCAN": -3.88, "RPBE": -4.01, "PBEsol": -3.89}, {"member": "bare TiN(100)", "note": "1s of F in NF3, bonded to N; counted from free NF3's F bonded to N; its sort is unchecked against measurements", "r²SCAN": -5.22, "RPBE": -5.22, "PBEsol": -5.03}, {"member": "hydroxylated monoclinic HfO₂(-111), with 2.3 terminal OH and 2.3 bridging OH per nm²", "note": "1s of F in NF3, bonded to N; counted from free NF3's F bonded to N; its own record has a doubt; its sort is unchecked against measurements. Its energy was slow to settle, probably as electrons drifted into a level that the hole pulls down, so every functional's value may include some or all of that transfer.", "r²SCAN": -1.26, "HSE06": -1.06, "PBEsol": -1.28}], "agreement": {"margin": 0.1, "all methods": {"on_each_member's_sign": {"agree": 7, "disagree": 0}, "on_each_pair's_order": {"agree": 18, "disagree": 0, "too_close_to_tell": 3}}, "PBEsol against r²SCAN": {"on_each_member's_sign": {"agree": 7, "disagree": 0}, "on_each_pair's_order": {"agree": 18, "disagree": 0, "too_close_to_tell": 3}, "mean_difference": 0.0929, "mean_absolute_difference_as_percent_of_the_mean_size": 2.7, "mean_absolute_difference_in_changes_between_members_as_percent_of_their_mean_size": 9.2}, "RPBE against r²SCAN": {"on_each_member's_sign": {"agree": 6, "disagree": 0}, "on_each_pair's_order": {"agree": 13, "disagree": 0, "too_close_to_tell": 2}, "mean_difference": -0.0667, "mean_absolute_difference_as_percent_of_the_mean_size": 1.8, "mean_absolute_difference_in_changes_between_members_as_percent_of_their_mean_size": 10.8}}}, {"quantity": "shift from the substrate's own line, of a surface atom that the species has changed, in eV", "methods_and_checks": ["Plane-wave PAW DFT in VASP 6.6.1, as the difference of total energies with and without a core hole, corrected on a surface for the hole's periodic images. Each functional takes the same structure, which r²SCAN+rVV10 in our DFT code relaxed, mostly from a learned potential's proposal. Each element's binding energies are tied to one measured line, so the functionals' agreement on their size shows little, and it's their changes between members that test them. The runs have a frozen core, and on our test molecules r²SCAN's 2p shifts of Al, Si, P and S were on average 6 to 7% larger than all-electron PySCF's, by up to 0.6 eV, and some metals' were off by as large a share or more. A small shift whose initial- and final-state parts nearly cancel can be off by a larger one. A member with unlike atoms of an element gives the sort that its note names. Unless the quantity names an element, that atom can be of another element from one member to the next, as the one that binds comes first. Outside metals each face has its own zero, its vacuum level, so a change of binding energy between faces includes that of their potentials, and spectra wouldn't show it as it stands. Members can differ in their site and coverage, and their own records have the known errors."], "members": [{"member": "bare Co(0001)", "note": "2p3/2 of surface Co bonded to 9 Co, and to N of the species; its own record has a doubt; its sort is unchecked against measurements", "r²SCAN": -0.07, "RPBE": -0.1, "PBEsol": -0.1}, {"member": "bare Ru(0001)", "note": "3d5/2 of surface Ru bonded to 9 Ru, and to N of the species; its sort is unchecked against measurements", "r²SCAN": -0.18, "RPBE": -0.18, "PBEsol": -0.16}, {"member": "Ru(0001), with a quarter layer of O in hcp hollows (2×2)", "note": "3d5/2 of surface Ru bonded to 9 Ru, and to N of the species; its sort is unchecked against measurements", "r²SCAN": -0.37, "RPBE": -0.35, "PBEsol": -0.31}, {"member": "bare Mo(110)", "note": "3d5/2 of surface Mo bonded to 10 Mo, and to N of the species; its sort is unchecked against measurements", "r²SCAN": -0.21, "RPBE": -0.22, "PBEsol": -0.21}, {"member": "bare W(110)", "note": "4f7/2 of surface W bonded to 10 W, and to N of the species; its sort is unchecked against measurements", "r²SCAN": -0.21, "RPBE": -0.2, "PBEsol": -0.18}, {"member": "bare TiN(100)", "note": "2p3/2 of surface Ti bonded to 5 N, and to N of the species; its sort is unchecked against measurements", "r²SCAN": -0.02, "RPBE": -0.03, "PBEsol": -0.02}, {"member": "hydroxylated monoclinic HfO₂(-111), with 2.3 terminal OH and 2.3 bridging OH per nm²", "note": "4f7/2 of surface Hf bonded to 6 O, and to N of the species; its sort is unchecked against measurements", "r²SCAN": 0.19, "HSE06": 0.21, "PBEsol": 0.18}], "agreement": {"margin": 0.1, "all methods": {"on_each_member's_sign": {"agree": 5, "disagree": 0, "too_close_to_tell": 2}, "on_each_pair's_order": {"agree": 14, "disagree": 0, "too_close_to_tell": 7}}, "PBEsol against r²SCAN": {"on_each_member's_sign": {"agree": 5, "disagree": 0, "too_close_to_tell": 2}, "on_each_pair's_order": {"agree": 14, "disagree": 0, "too_close_to_tell": 7}, "mean_difference": 0.01, "mean_absolute_difference_as_percent_of_the_mean_size": 12.0, "mean_absolute_difference_in_changes_between_members_as_percent_of_their_mean_size": 16.8}, "RPBE against r²SCAN": {"on_each_member's_sign": {"agree": 4, "disagree": 0, "too_close_to_tell": 2}, "on_each_pair's_order": {"agree": 9, "disagree": 0, "too_close_to_tell": 6}, "mean_difference": -0.00333, "mean_absolute_difference_as_percent_of_the_mean_size": 7.5, "mean_absolute_difference_in_changes_between_members_as_percent_of_their_mean_size": 14.5}}}]}